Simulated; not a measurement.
{"formula": "BaCuGe2", "space_group": "R-3m", "property": "Bader charges", "method": {"name": "r²SCAN, with Bader's analysis of the density", "program": "our DFT code", "known_error": "In our tests on over 100 crystals, our DFT code's and VASP's mean charges of an element differed by 0.01 e in the median, and by about 0.3 e at most, in perchlorates, where our DFT code's match a calculation with all the electrons."}, "notes": ["A Bader charge is not an oxidation state: in a salt it's usually smaller, and in an alloy it also counts how the atoms share the space.", "Our own script averages the atoms' charges, and gives any maximum of the density on a bond between two like atoms of a non-metal or metalloid to those atoms.", "Electrons between the atoms, as in an electride, count as an atom's unless the density has a maximum there."], "caution": "The crystal's structure or ground state is in some doubt; see the notes after the results.", "values": {"mean_charges_e": {"Ba": 1.14, "Cu": -0.23, "Ge": -0.45}, "mean_basin_volumes_Å3": {"Ba": 28.1, "Cu": 16.6, "Ge": 23.4}}, "structure": {"cell": {"a": 4.146, "c": 18.453}, "sites": [["Ba", "3a", 0, 0, 0], ["Cu", "3b", 0, 0, 0.5], ["Ge", "6c", 0, 0, 0.2097]], "relaxed_in": "r²SCAN", "starting_structure": "a calculated one from the Alexandria database"}, "ground_state": {"method": "r²SCAN", "program": "our DFT code", "energy_above_hull_meV_per_atom": 106, "magnetic_order": "none"}, "notes_on_the_results": {"notes": ["The remaining notes are on the crystal's structure and ground state.", "Another structure of this formula, one built by analogy with a form of BaCuSn₂, in space group Cmcm, lies 53 meV per atom below the crystal."]}, "run_times": {"this_property": ["Our DFT code, r²SCAN single point with Bader charges (4 atoms, 2,560 k-points): 15 s on 4 vCPUs (AMD EPYC)."]}}